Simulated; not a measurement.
{"material": "amorphous La₁O₁.₂₉N₀.₁₄ on 4H-SiC", "family": "amorphous insulators on GaN and silicon carbide", "design": {"channel": "4H-SiC", "host": "La", "guest": "La", "share": 0.1, "nitrogen": 0.1}, "what": "one cell of amorphous La₁O₁.₂₉N₀.₁₄", "formula": "La37N5O48", "method": "Quenched from the melt with the learned potential PET-MAD, which also gave the vibrations, and relaxed with its cell in r²SCAN (our DFT code). The gap with vibrations is from one snapshot, so its difference from the gap at rest is noisy. A gap is at Γ. It passes over one filled level for every 20 anions, and up to as many empty ones that are spread over fewer than ten atoms. The optical permittivity is from r²SCAN in VASP.", "check_against_measurements": {"summary": "Barriers for holes were compared with 18 photoemission values from three groups, mostly of simple oxides on GaN. A change of insulator within one group's values was 0.63 eV off, against 1.03 eV for predicting no change, but among the metal oxides alone it was hardly better than predicting no change. Barriers for electrons failed the same check (1.6 eV off, no better than no change), and oxynitrides, the interface's own dipole and the other properties are unchecked.", "properties": {"barrier for holes": {"bar": "missed, with an error in a change of 0.63 eV, where 0.5 was allowed and predicting no change gives 1.03", "least_change_taken_as_resolved": "0.65 eV"}}, "failed": {"barrier for electrons": "an error in a change of 1.63 eV, against a bar of 0.50 and 1.60 for predicting no change"}}, "known_limit": "Against 12 measured cases on GaN and SiC, ten of this method's conduction edges were within about 0.8 eV, as often high as low. MgO's was about 3 eV too low, and that of an oxide of Al and Ti 1.5 eV too high. So a change in the barrier for electrons between insulators was no better than predicting none.", "caveats": ["By our own rule, a cell is partly crystallised if its cations' strongest Bragg peak is over half a perfect crystal's. Glassy ones have 0.15 to 0.4 of it, and some lie between.", "The hybrid's gaps of these glasses can miss those of real films by about 2 eV either way. Silica's is 9.9 eV against a measured 8.9 (Afanas'ev and Stesmans, 2000), and MgO's barriers on GaN are 2.3 eV for holes and 0.1 for electrons, against a measured 1.2 and 2.8 (Supardan and colleagues, 2019)."], "quench_ps": 14.1, "partly_crystallised": true, "density_g_cm3": 6.33, "optical_permittivity_zz": 4.687, "gap_ev": {"r2scan": 2.697, "hse06": 3.537, "dielectric_dependent_pbe0": 3.989, "dielectric_dependent_pbe0_with_vibrations": 3.747}, "cations": {"La": {"anions_around": 6.514, "median_bond_angstrom": 2.496}}, "largest_force_left_ev_angstrom": 0.022, "structure_from_learned_potential": {"lattice_angstrom": [[11.62, 0.0, 0.0], [0.0, 11.62, 0.0], [0.0, 0.0, 11.62]], "sites_fractional": [["La", 0.4461, 0.8327, 0.574], ["La", 0.2072, 0.0358, 0.9999], ["N", 0.8106, 0.6553, 0.8915], ["O", 0.361, 0.5381, 0.6795], ["La", 0.1253, 0.588, 0.0778], ["O", 0.3578, 0.9001, 0.007], ["La", 0.6869, 0.9149, 0.2559], ["O", 0.1701, 0.4753, 0.4714], ["La", 0.7863, 0.3891, 0.9942], ["La", 0.9536, 0.8223, 0.8816], ["O", 0.3242, 0.2351, 0.4529], ["O", 0.4885, 0.6763, 0.9694], ["La", 0.8831, 0.9103, 0.47], ["La", 0.629, 0.3738, 0.3116], ["O", 0.5317, 0.0621, 0.6939], ["O", 0.8066, 0.1082, 0.5167], ["O", 0.0807, 0.2119, 0.3117], ["La", 0.0097, 0.1326, 0.7786], ["O", 0.7608, 0.5306, 0.3522], ["O", 0.7942, 0.1562, 0.7788], ["La", 0.6171, 0.6633, 0.4122], ["O", 0.0281, 0.656, 0.2537], ["O", 0.3326, 0.9836, 0.5294], ["O", 0.2782, 0.1663, 0.1661], ["N", 0.4677, 0.5064, 0.3818], ["O", 0.6135, 0.7296, 0.1992], ["O", 0.9603, 0.6031, 0.5924], ["N", 0.868, 0.2335, 0.106], ["La", 0.3001, 0.3388, 0.2699], ["O", 0.1354, 0.2243, 0.9199], ["La", 0.4952, 0.9646, 0.8809], ["La", 0.0218, 0.8574, 0.2078], ["La", 0.4065, 0.8326, 0.1858], ["La", 0.1372, 0.8913, 0.619], ["O", 0.8722, 0.9929, 0.2801], ["La", 0.7896, 0.0731, 0.0047], ["O", 0.3091, 0.6474, 0.1802], ["N", 0.4759, 0.3354, 0.1926], ["O", 0.4355, 0.7622, 0.3856], ["La", 0.797, 0.5901, 0.7102], ["O", 0.1263, 0.1123, 0.6107], ["La", 0.1576, 0.5794, 0.6709], ["La", 0.4212, 0.3928, 0.5487], ["O", 0.6256, 0.6601, 0.6209], ["O", 0.599, 0.2948, 0.5117], ["O", 0.6979, 0.417, 0.7628], ["La", 0.6712, 0.7669, 0.987], ["La", 0.0614, 0.2788, 0.1064], ["O", 0.4077, 0.1411, 0.9203], ["O", 0.956, 0.4706, 0.085], ["O", 0.9819, 0.0175, 0.9545], ["O", 0.8124, 0.7641, 0.3551], ["O", 0.9064, 0.3452, 0.4447], ["La", 0.2388, 0.0503, 0.3476], ["O", 0.7089, 0.9219, 0.8626], ["La", 0.9579, 0.5407, 0.4136], ["O", 0.1004, 0.7835, 0.0151], ["O", 0.204, 0.5558, 0.8804], ["La", 0.4894, 0.1498, 0.1237], ["La", 0.2826, 0.3703, 0.8938], ["La", 0.7959, 0.291, 0.611], ["La", 0.3162, 0.1092, 0.6908], ["O", 0.0997, 0.7471, 0.7593], ["O", 0.0698, 0.9122, 0.4146], ["O", 0.9309, 0.9283, 0.6839], ["O", 0.3764, 0.2958, 0.7249], ["N", 0.2246, 0.9658, 0.8045], ["O", 0.4449, 0.7963, 0.7698], ["La", 0.8188, 0.6305, 0.181], ["O", 0.9867, 0.3089, 0.6772], ["La", 0.0977, 0.2808, 0.5075], ["O", 0.4468, 0.0132, 0.2888], ["La", 0.5621, 0.2625, 0.8175], ["O", 0.2099, 0.9253, 0.1989], ["O", 0.6541, 0.1541, 0.2902], ["O", 0.6353, 0.9169, 0.4816], ["O", 0.6044, 0.965, 0.0766], ["La", 0.729, 0.993, 0.681], ["La", 0.2681, 0.7669, 0.8796], ["La", 0.4767, 0.5278, 0.1045], ["La", 0.5112, 0.5907, 0.7864], ["O", 0.2505, 0.7297, 0.5612], ["La", 0.8623, 0.1862, 0.3116], ["O", 0.4748, 0.4287, 0.9174], ["O", 0.2239, 0.4139, 0.0932], ["O", 0.6811, 0.489, 0.1216], ["O", 0.648, 0.218, 0.9838], ["La", 0.5422, 0.1007, 0.4502], ["O", 0.8353, 0.8253, 0.1004], ["La", 0.2908, 0.6295, 0.383]]}, "structure_after_r2scan": {"lattice_angstrom": [[11.56, -0.486, -0.105], [-0.486, 12.364, -0.075], [-0.105, -0.075, 10.991]], "sites_fractional": [["La", 0.4705, 0.8681, 0.5642], ["La", 0.199, 0.0437, 0.0144], ["N", 0.7771, 0.6785, 0.895], ["O", 0.3018, 0.4913, 0.6276], ["La", 0.125, 0.5943, 0.0792], ["O", 0.3529, 0.9293, 0.011], ["La", 0.6698, 0.8573, 0.273], ["O", 0.1126, 0.5415, 0.4675], ["La", 0.8467, 0.3298, 0.9419], ["La", 0.9292, 0.8374, 0.8815], ["O", 0.3815, 0.2309, 0.4519], ["O", 0.4119, 0.7098, 0.9896], ["La", 0.8563, 0.9085, 0.5019], ["La", 0.6979, 0.3343, 0.2322], ["O", 0.5329, 0.0562, 0.6727], ["O", 0.7988, 0.1323, 0.5285], ["O", 0.1126, 0.224, 0.3211], ["La", 0.0482, 0.1349, 0.7521], ["O", 0.7554, 0.5128, 0.3009], ["O", 0.8699, 0.2075, 0.774], ["La", 0.6073, 0.6088, 0.393], ["O", 0.9801, 0.6527, 0.2157], ["O", 0.3147, 0.9734, 0.5408], ["O", 0.2948, 0.1529, 0.175], ["N", 0.4344, 0.4888, 0.3701], ["O", 0.6094, 0.6693, 0.1682], ["O", 0.8863, 0.5268, 0.618], ["N", 0.8839, 0.2306, 0.131], ["La", 0.3556, 0.3303, 0.2536], ["O", 0.1407, 0.2214, 0.9285], ["La", 0.5084, 0.9924, 0.8859], ["La", 0.001, 0.8564, 0.2082], ["La", 0.3641, 0.8377, 0.1958], ["La", 0.1437, 0.8804, 0.6108], ["O", 0.8482, 0.976, 0.2905], ["La", 0.7952, 0.0475, 0.0708], ["O", 0.2796, 0.6575, 0.2175], ["N", 0.5127, 0.3034, 0.1414], ["O", 0.4758, 0.754, 0.3851], ["La", 0.7313, 0.5661, 0.7332], ["O", 0.1542, 0.1584, 0.5803], ["La", 0.0916, 0.5726, 0.6851], ["La", 0.4735, 0.3864, 0.5626], ["O", 0.5605, 0.5816, 0.6132], ["O", 0.6451, 0.3114, 0.4789], ["O", 0.6963, 0.3811, 0.7684], ["La", 0.6281, 0.7798, 0.9633], ["La", 0.0842, 0.2917, 0.119], ["O", 0.4126, 0.1399, 0.9157], ["O", 0.998, 0.4451, 0.0273], ["O", 0.9866, 0.9888, 0.0301], ["O", 0.797, 0.7333, 0.4214], ["O", 0.9398, 0.3434, 0.4368], ["La", 0.2407, 0.0694, 0.3686], ["O", 0.7404, 0.9328, 0.8847], ["La", 0.9227, 0.5729, 0.4053], ["O", 0.0991, 0.7775, 0.0087], ["O", 0.2108, 0.5836, 0.8625], ["La", 0.4901, 0.1085, 0.1419], ["La", 0.2476, 0.3872, 0.8518], ["La", 0.8177, 0.324, 0.6005], ["La", 0.3373, 0.1211, 0.6909], ["O", 0.0509, 0.7487, 0.7387], ["O", 0.0467, 0.9201, 0.4288], ["O", 0.9225, 0.9663, 0.7011], ["O", 0.392, 0.3027, 0.74], ["N", 0.1978, 0.9847, 0.7935], ["O", 0.4951, 0.8176, 0.773], ["La", 0.7985, 0.607, 0.1039], ["O", 0.0835, 0.3653, 0.7052], ["La", 0.141, 0.3391, 0.5069], ["O", 0.4454, 0.0039, 0.3166], ["La", 0.5426, 0.3129, 0.9133], ["O", 0.1989, 0.9308, 0.2143], ["O", 0.6717, 0.1398, 0.2639], ["O", 0.6546, 0.9314, 0.4844], ["O", 0.591, 0.9337, 0.0991], ["La", 0.7417, 0.0623, 0.734], ["La", 0.248, 0.7957, 0.8758], ["La", 0.4318, 0.56, 0.1005], ["La", 0.412, 0.6213, 0.7562], ["O", 0.2858, 0.7329, 0.624], ["La", 0.9076, 0.1645, 0.3446], ["O", 0.4489, 0.4847, 0.9025], ["O", 0.2493, 0.4308, 0.091], ["O", 0.7169, 0.4265, 0.0395], ["O", 0.6662, 0.1473, 0.9357], ["La", 0.5863, 0.1188, 0.4511], ["O", 0.8083, 0.8126, 0.114], ["La", 0.303, 0.6155, 0.4319]]}, "run_times": ["r²SCAN and HSE06 on the channel's crystal in our DFT code (8 atoms): 8 s on 16 vCPUs (Intel Xeon).", "melt, quench and vibrations of the glass with PET-MAD, 6 runs (90 atoms): 1,530 to 3,086 s each on 4 vCPUs (AMD EPYC).", "r²SCAN relaxation of the glass in our DFT code, 6 runs (90 atoms): 169 to 448 s each on 16 vCPUs (AMD EPYC, Intel Xeon).", "levels of the glass in our DFT code, once with HSE06 and twice with dielectric-dependent PBE0, 6 runs (90 atoms): 265 to 980 s each on 16 vCPUs (AMD EPYC, Intel Xeon).", "melt and quench of the insulator on the channel with PET-MAD, 10 runs (262 atoms): 1,226 to 5,669 s each on 16 vCPUs (AMD EPYC, Intel Xeon).", "r²SCAN relaxation of the stack in our DFT code, 10 runs (358 atoms): 245 to 482 s each on 16 vCPUs (AMD EPYC, Intel Xeon)."]}